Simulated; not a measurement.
{"formula": "Gd0.25Ho0.75TaO4", "space_group": "P2/c", "property": "random alloy", "of": {"alloy": "Gd1-xHoxTaO4", "x": 0.75}, "method": {"name": "r²SCAN on a special quasirandom cell of 96 atoms, at 0 K and without the entropy of mixing; the gap is HSE06's without spin–orbit coupling, from that cell's highest filled level to its lowest empty one", "program": "Our DFT code, and icet 4.0 for the arrangement"}, "notes": ["The gap is that of one small arrangement, whose outermost levels may lie on a few atoms, so it can differ in a larger cell.", "Real 4f levels can lie within the gap, and absorb light below it.", "In our tests two codes' mixing energies differed by up to 1.3 meV per atom, which here would be 0.04 eV in the interaction parameter.", "Holding 4f in the core leaves false steps in volume: in our tests on insulators it was about 2% too large with Pr or Nd and 1 to 2% too small with Dy to Tm, against about 0.5% too large with La, Y or Lu. So the end members' difference in size, and the mixing energy that comes from it, can be far off where that difference is small.", "All these orders and moments are of the electrons outside the 4f shells of Ho, which are held in the core. Real 4f moments add to or oppose them, and can outweigh them.", "r²SCAN can choose the wrong magnetic order for an end member, or give one to a crystal that really has none.", "The cell holds only 4 Gd atoms, so it is a rough stand-in for a random alloy.", "The distances are means over each shared site's 8 nearest atoms.", "Ho is calculated as trivalent, with its 4f electrons held in the core, so their moment and levels are left out. Its PAW file is pslibrary's, regenerated with an added f projector that was set by agreement with VASP.", "Holding 4f in the core leaves false steps in formation energy from one lanthanide to the next. In our tests against measurement, and relative to La₂O₃, the sesquioxides in plain r²SCAN are bound too weakly by 0.4 eV for each Pr, 0.25 for Nd and 0.1 for Sm, and too strongly by up to 0.1 for Tb to Er and 0.2 for Tm. Gd's and Lu's, with 4f in the valence, are 0.15 and 0.2 too weak on that scale. The steps are smaller in alloys. A frozen 4f shell overstates the lanthanides' contraction. In our r²SCAN tests against measured cells, insulators' volumes were typically 2% too large with Pr or Nd and 1 to 2% too small with Dy to Tm, against 0.5% too large with Y, La or Lu."], "values": {"band_gap_eV": 5.69, "mixing_energy_meV_per_atom": 1.1, "interaction_parameter_eV_per_shared_site": 0.037, "formation_energy_eV_per_atom": -3.572, "net_spin_moment_without_the_4f_moments_of_Ho_μB_per_atom": 0.0, "mean_sizes_of_spin_moments_in_atomic_spheres_without_the_4f_moments_of_Ho_μB": {"Gd": 6.87}, "density_g_per_cm3": 9.24, "volume_Å3_per_atom": 12.22, "volume_above_vegards_law_percent": 0.0, "mean_nearest_neighbour_distances_Å": {"Gd–O": 2.39, "Ho–O": 2.36}}, "structure": {"cell": {"a": 5.111, "b": 5.446, "c": 5.302, "beta": 96.49}, "sites": [[{"Gd": 0.25, "Ho": 0.75}, "2e", 0, 0.2344, 0.25], ["Ta", "2f", 0.5, 0.6953, 0.25], ["O", "4g", 0.2509, 0.083, 0.5993], ["O", "4g", 0.2677, 0.4374, 0.9913]], "relaxed_in": "r²SCAN", "starting_structure": "one between the relaxed GdTaO4 and HoTaO4, both begun in the structure of GdTaO4, which is a calculated one from the Materials Project"}, "ground_state": {"method": "r²SCAN", "program": "our DFT code", "energy_above_hull_meV_per_atom": 1}, "notes_on_the_results": {"notes": ["The cell's spins were started in the antiferromagnetic order that was found for GdTaO4. No other start was tried, so a lower state may exist, and a real alloy's spins may be disordered. The mixing energy is taken from each end member's own lowest state, which for HoTaO4 has no moments.", "The structure is the supercell's average, in GdTaO4's symmetry, and the atoms lie up to 0.04 Å from its sites. A learned potential took the relaxation's first steps, and DFT finished it.", "The formation energy is relative to ferromagnetic hcp Gd, hcp Ho (taken without spin, though weak 5d moments would lower that metal by about 20 meV per atom in r²SCAN with 4f frozen), bcc Ta and O₂ molecules."], "on_the_method": {"known_error": "In our tests on 35 oxides of early transition metals to which it gave over 4 eV, HSE06's gap was always wider than the measured one, mostly an edge of absorption, by 1.0 eV on average."}}, "run_times": {"this_property": ["Our DFT code, r²SCAN single point, 12 runs (spin-polarised): from 5 s (12 atoms, 60 k-points, light settings) to 30 s (24 atoms, 30 k-points, light settings) on 4 vCPUs (AMD EPYC), summing to 2.4 min.", "Our DFT code, r²SCAN single point, 8 runs (spin-polarised): from 4 s (24 atoms, 36 k-points, light settings) to 11 s (12 atoms, 280 k-points) on 16 vCPUs (AMD EPYC), summing to 51 s.", "Our DFT code, r²SCAN relaxation (12 atoms, 60 k-points, spin-polarised, 7 steps): 6 s on 16 vCPUs (AMD EPYC).", "Our DFT code, r²SCAN single point with band energies, 3 runs (12 atoms, 280 k-points, spin-polarised): from 18 s (bands at 29 k-points) to 23 s (bands at 15 k-points) on 16 vCPUs (AMD EPYC), summing to 62 s.", "Our DFT code, r²SCAN single point with band energies (12 atoms, 36 k-points, bands at 14 k-points, spin-polarised): 21 s on 4 vCPUs (Intel Xeon Platinum 8259CL).", "Our DFT code, r²SCAN+SOC single point with band energies (12 atoms, 36 k-points, bands at 14 k-points): 29 s on 16 vCPUs (AMD EPYC).", "The learned potential PET-OMat, first guess at the structure, which DFT may not use (12 atoms): 12 s on 4 vCPUs (AMD EPYC).", "Our DFT code, r²SCAN single point, 2 runs (12 atoms): 14 s (72 k-points, spin-polarised) and 27 s (280 k-points) on 4 vCPUs (Intel Xeon).", "Our DFT code, r²SCAN single point (96 atoms, 48 k-points, spin-polarised): 5.2 min on 16 vCPUs (Intel Xeon).", "Our DFT code, r²SCAN relaxation (12 atoms, 72 k-points, 7 steps): 18 s on 4 vCPUs (Intel Xeon).", "Our DFT code, r²SCAN relaxation (96 atoms, 12 k-points, spin-polarised, 5 steps): 5.8 min on 16 vCPUs (Intel Xeon).", "Our DFT code, r²SCAN single point with band energies, 4 runs: from 5 s (12 atoms, 72 k-points, bands at 148 k-points) to 20 min (96 atoms, 48 k-points, bands at 74 k-points, spin-polarised) on 16 vCPUs, summing to 31 min.", "Our DFT code, r²SCAN single point with band energies, 2 runs (12 atoms, 72 k-points): 15 s (bands at 39 k-points) and 16 s (bands at 44 k-points) on 4 vCPUs (Intel Xeon).", "The learned potential PET-OMat, relaxations of the shaken end members, with the choice of their supercell (96 atoms): 29 s on 4 vCPUs (Intel Xeon).", "icet and the learned potential PET-OMat, search for a special quasirandom structure, and its relaxation to start DFT from (96 atoms): 22 s on 4 vCPUs (Intel Xeon).", "Our DFT code, HSE06 single point with band energies (96 atoms, 8 k-points, bands at 2 k-points, spin-polarised): 3.6 h on 32 vCPUs (Intel Xeon).", "Together these used 128 vCPU-hours.", "Of these, the runs added for a random alloy's supercell (methods run: r²SCAN, a learned potential, HSE06) used 128 vCPU-hours.", "A calculation may also rest on runs that weren't added for it.", "Its runs, timed or not, include those on its pure end members."]}}